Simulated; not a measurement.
{"formula": "Y2RhCu3Ge4", "space_group": "P-4m2", "property": "plasma frequency and Fermi velocity", "method": {"name": "r²SCAN", "program": "The DFT code and BoltzTraP2 26.3.1", "known_error": "In our tests on 28 metals, its plasma frequencies missed the measured ones by 13% in the median and were mostly too high, most of all in the magnets Fe and FeSn, at 1.7 and 2.6 times the measured."}, "notes": ["BoltzTraP2 interpolated the bands from 13984 irreducible k-points. The sums over the Fermi surface are at 300 K, without spin–orbit coupling. The plasma frequency is Drude's, unscreened. All electrons are taken to have one mean free path λ, which isn't calculated. Correlations that make electrons heavier are left out."], "values": {"plasma_frequency_eV": 4.83, "rms_fermi_velocity_1e5_m_per_s": 6.0, "resistivity_times_mean_free_path_1e-16_ohm_m2": 13.6, "lowest_plasma_frequency_eV": 4.32, "highest_plasma_frequency_eV": 5.06, "resistivity_times_mean_free_path_along_best_axis_1e-16_ohm_m2": 12.3, "resistivity_times_mean_free_path_along_worst_axis_1e-16_ohm_m2": 17.5}, "structure": {"cell": {"a": 4.114, "c": 10.024}, "sites": [["Y", "2g", 0, 0.5, 0.2508], ["Rh", "1a", 0, 0, 0], ["Cu", "1b", 0.5, 0.5, 0], ["Cu", "2g", 0, 0.5, 0.6319], ["Ge", "1c", 0.5, 0.5, 0.5], ["Ge", "1d", 0, 0, 0.5], ["Ge", "2g", 0, 0.5, 0.8666]], "relaxed_in": "r²SCAN", "starting_structure": "a calculated one from the Alexandria database"}, "ground_state": {"method": "r²SCAN", "program": "dft", "energy_above_hull_meV_per_atom": 73, "magnetic_order": "none"}, "notes_on_the_results": {"notes": ["The plasma frequency is 5.06 eV in the ab plane and 4.32 along c, with a root mean square of 4.83. On their own k-mesh, these sums have 0.42 states per eV and atom at the Fermi level.", "The resistivity times λ is 12.3 × 10⁻¹⁶ Ω m² in the ab plane and 17.5 along c, with a harmonic mean of 13.6."]}, "run_times": {"this_property": ["r²SCAN single point with band energies (10 atoms, 256 k-points, bands at 56 k-points): 22 s on 4 vCPUs (AMD EPYC).", "r²SCAN single point with band energies, 26 runs (10 atoms, 256 k-points): from 12 s (bands at 135 k-points) to 55 s (bands at 1,271 k-points) on 16 vCPUs (AMD EPYC), summing to 15 min.", "BoltzTraP2, band interpolation and Boltzmann transport, 5 runs (10 atoms, 5 bands): from 5 s (56 irreducible k-points) to 31 s (1,904 irreducible k-points) on 4 vCPUs (AMD EPYC), summing to 58 s.", "BoltzTraP2, band interpolation and Boltzmann transport, 2 runs (10 atoms, 5 bands): 2.1 min (5,024 irreducible k-points) and 16 min (13,984 irreducible k-points) on 32 vCPUs.", "Together these used 14 vCPU-hours."]}}